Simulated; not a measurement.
{"material": "P4/nmm ZrSiS(001) on R-3c Zr₃O(10-11)", "family": "joints between two conductors", "design": {"substrate": "Zr3O", "film": "ZrSiS", "fit": 1}, "method": "One abrupt interface between two stoichiometric slabs in vacuum, at 0 K, with the film strained to the substrate. Indices are on the axes of each space group's standard setting. Each crystal was relaxed beforehand in r²SCAN+rVV10 in VASP. The learned potential PET-MAD ranked its faces and endings, and with D3 chose the arrangement, and but for magnetic metals and some other magnets set the film's thinning and inner displacements and each slab's far face, which DFT holds as they are. r²SCAN+rVV10 in our DFT code (PAW, 480 eV, dipole correction) relaxed up to 6 Å on each side of the interface, and the same atoms of each slab alone, for up to three pairs of endings. The values are those of the pair with the highest work of separation less the cost of its two cuts, which is the potential's less what the bare slabs gain in DFT.", "check_against_measurements": {"summary": "The works were compared with published values for 30 pairs. The 6 pairs of solid elements, whose values rest on estimated surface energies, were 0.27 J/m² off (root mean square), but the 24 of a metal on a carbide, nitride or boride, mostly measured as liquid drops and then raised by 28% (the median by which the solid metals' calculated surface energies exceed their liquids' measured surface tensions), were 1.3 J/m² too high on average, and their differences hardly beat predicting none (1.15 against 1.26 J/m²). The work functions of 41 faces, nearly all of elements, were 0.31 eV off, and 0.11 eV too low on average. Works between other compounds, and the distance, are unchecked. About a fifth of the library was added after this comparison: most of its magnets, ordered alloys and semimetals, every crystal of over 24 atoms, and those with Pr, Nd or a noble gas.", "properties": {"work of separation": {"bar": "missed, with an error in a change of 1.18 J/m², against a bar of 0.45 and 1.44 for predicting no change", "least_change_taken_as_resolved": "1.45 J/m²"}, "contact potential": {"bar": "missed, with an error in a change of 0.41 eV, against a bar of 0.30 and 0.82 for predicting no change", "least_change_taken_as_resolved": "0.45 eV"}}}, "warnings": ["Nothing tests how far the two crystals would react in time, or whether this interface could be grown. Other faces, endings or oxygen contents can give very different values."], "caution": "Some of these results are doubtful; see the notes after them.", "substrate": {"formula": "Zr3O", "space_group": "R-3c", "lattice_lengths_A": [5.644, 5.644, 15.541], "face": "(10-11)", "cells_in_the_ending": 1, "outer_planes_before_relaxing": "Zr, Zr at 0.7 Å, O at 1.2 Å, Zr at 1.6 Å", "on_the_relaxed_bare_face": "each element's outermost atom lies at a depth of 0.0 Å for Zr and 0.9 Å for O", "bare_work_function_eV": 3.21}, "film": {"formula": "ZrSiS", "space_group": "P4/nmm", "lattice_lengths_A": [3.544, 3.544, 8.116], "face": "(001)", "cells_in_the_ending": 1, "outer_planes_before_relaxing": "S, Zr at 0.9 Å", "on_the_relaxed_bare_face": "each element's outermost atom lies at a depth of 0.0 Å for S, 1.0 Å for Zr and 3.2 Å for Si", "note": "The lattice lengths are the unstrained crystal's, and the bare levels the strained film's.", "bare_work_function_eV": 4.8}, "fit": "10 cells of ZrSiS(001) on 4 of Zr₃O(10-11), with [3-10] along [10-1-2], in 122.6 Å² and 200 atoms; the film is strained by +0.7% and −3.1% in the plane and +1.3% along its normal", "values": {"work_of_separation_J_per_m2": 2.0, "shortest_distance_across_A": 2.44, "contact_potential_eV": 1.6}, "standard_errors": {}, "definitions": {"work_of_separation_J_per_m2": "The energy to part the interface into two relaxed slabs, with the film still strained.", "shortest_distance_across_A": "The shortest distance between an atom of the substrate and one of the film.", "contact_potential_eV": "The film's work function less the substrate's, on the bare faces that join."}, "search": ["the learned potential PET-MAD, with D3's dispersion, relaxed 48 placings of 3 pairs of endings, and has a work of separation of 2.26 J/m² for this one", "Zr₃O ends, before relaxing and in one cell of its face, in Zr, Zr at 0.7 Å, O at 1.2 Å, Zr at 1.6 Å", "ZrSiS ends, before relaxing and in one cell of its face, in S, Zr at 0.9 Å"], "other_endings": ["in the same DFT with Zr₃O ending in Zr, O at 0.4 Å, Zr at 0.9 Å, Zr at 1.6 Å, which ranks 0.35 J/m² behind: contact potential +1.69 eV and work of separation 1.66 J/m², with a bare work function of 3.11 eV for Zr₃O and S–Zr nearest across (its joined cell's furthest atom, of Zr, moved 0.37 Å)", "in the same DFT with Zr₃O ending in O, Zr at 0.4 Å, Zr at 1.2 Å, Zr at 1.9 Å, which ranks 0.63 J/m² behind: contact potential +1.11 eV and work of separation 1.53 J/m², with a bare work function of 3.69 eV for Zr₃O and S–Zr nearest across (its joined cell's furthest atom, of O, moved 1.75 Å; less sure, for a rearranged joined cell)"], "bonding": "shortest distance across 2.44 Å (S–Zr, the film's atom first); contacts within 1.17 times their covalent radii and 0.7 Å of both atoms' shortest: S–Zr 14.7 per nm² at 2.44–3.18 Å, Zr–Zr 0.8 per nm² at 3.19 Å", "structure": {"cell_A": [[0.0, 10.861, 0.0], [-11.287, 0.0, 0.0], [0.0, 0.0, 40.32]], "symbols": "Zr O Zr Zr Zr O Zr Zr Zr O Zr Zr Zr O Zr Zr Zr O Zr Zr Zr O Zr Zr Zr O Zr Zr Zr O Zr Zr Zr O Zr Zr Zr O Zr Zr Zr O Zr Zr Zr O Zr Zr Zr O Zr Zr Zr O Zr Zr Zr O Zr Zr Zr O Zr Zr Zr O Zr Zr Zr O Zr Zr Zr O Zr Zr Zr O Zr Zr S Zr Si Si Zr S S Zr Si Si Zr S S Zr Si Si Zr S S Zr Si Si Zr S S Zr Si Si Zr S S Zr Si Si Zr S S Zr Si Si Zr S S Zr Si Si Zr S S Zr Si Si Zr S S Zr Si Si Zr S S Zr Si Si Zr S S Zr Si Si Zr S S Zr Si Si Zr S S Zr Si Si Zr S S Zr Si Si Zr S S Zr Si Si Zr S S Zr Si Si Zr S S Zr Si Si Zr S S Zr Si Si Zr S S Zr Si Si Zr S", "substrate_atoms": 80, "positions_from_the_learned_potential_A": [[-1.05, 0.13, 6.84], [-5.67, 4.53, 7.06], [-1.7, 3.26, 7.47], [-3.7, 0.75, 8.18], [-4.64, 3.66, 8.9], [-2.79, 2.5, 9.32], [-0.98, 1.28, 9.75], [-7.56, 4.24, 10.47], [-3.78, 1.76, 11.24], [-5.64, 0.52, 11.65], [-4.69, 4.73, 12.03], [-6.54, 2.26, 12.77], [-7.55, 5.22, 13.62], [-5.66, 3.98, 13.93], [-3.8, 2.73, 14.35], [-1.9, 0.33, 15.21], [-6.57, 3.24, 15.84], [-2.79, 2.17, 16.25], [-4.57, 1.05, 16.96], [-3.8, 4.09, 17.12], [-3.87, 5.56, 6.84], [-8.49, 9.96, 7.06], [-4.52, 8.69, 7.47], [-6.52, 6.18, 8.18], [-7.46, 9.09, 8.9], [-5.61, 7.93, 9.32], [-3.8, 6.71, 9.75], [-10.39, 9.67, 10.47], [-6.6, 7.19, 11.24], [-8.47, 5.95, 11.65], [-7.49, 10.17, 12.1], [-9.33, 7.73, 12.74], [-10.34, 10.64, 13.68], [-8.43, 9.45, 13.98], [-6.56, 8.18, 14.36], [-4.68, 5.74, 14.95], [-9.21, 8.54, 15.86], [-5.4, 7.44, 16.11], [-6.95, 6.11, 16.93], [-6.23, 9.16, 17.16], [-6.69, 0.13, 6.84], [-0.03, 4.53, 7.06], [-7.34, 3.26, 7.47], [-9.35, 0.75, 8.18], [-10.29, 3.66, 8.9], [-8.43, 2.5, 9.32], [-6.62, 1.28, 9.75], [-1.92, 4.24, 10.47], [-9.42, 1.76, 11.24], [-0.0, 0.52, 11.65], [-10.33, 4.72, 12.03], [-0.9, 2.24, 12.79], [-1.9, 5.17, 13.59], [-0.02, 3.94, 13.95], [-9.44, 2.74, 14.34], [-7.56, 0.33, 15.13], [-0.91, 3.21, 15.9], [-8.41, 2.17, 16.23], [-10.1, 0.97, 16.91], [-9.29, 4.15, 17.07], [-9.51, 5.56, 6.84], [-2.85, 9.96, 7.06], [-10.16, 8.69, 7.47], [-0.88, 6.18, 8.18], [-1.82, 9.09, 8.9], [-11.25, 7.93, 9.32], [-9.45, 6.71, 9.75], [-4.74, 9.67, 10.47], [-0.96, 7.19, 11.24], [-2.82, 5.95, 11.65], [-1.85, 10.17, 12.12], [-3.68, 7.73, 12.76], [-4.69, 10.64, 13.69], [-2.79, 9.44, 14.05], [-0.93, 8.16, 14.34], [-10.39, 5.72, 14.95], [-3.52, 8.55, 15.99], [-11.05, 7.39, 16.13], [-1.43, 6.07, 16.86], [-0.53, 9.11, 17.16], [-6.49, 7.24, 33.48], [-7.62, 9.41, 32.51], [-5.92, 8.86, 30.34], [-8.18, 7.78, 30.33], [-6.49, 7.23, 28.17], [-7.62, 9.41, 27.26], [-6.49, 7.24, 25.24], [-7.62, 9.41, 24.34], [-5.93, 8.86, 22.18], [-8.18, 7.77, 22.16], [-6.49, 7.25, 20.01], [-7.71, 9.41, 19.1], [-9.88, 8.32, 33.48], [-11.0, 10.49, 32.51], [-9.31, 9.95, 30.34], [-0.28, 8.86, 30.33], [-9.87, 8.32, 28.17], [-11.0, 10.49, 27.26], [-9.87, 8.32, 25.24], [-11.0, 10.5, 24.34], [-9.31, 9.94, 22.19], [-0.29, 8.87, 22.16], [-9.88, 8.31, 20.04], [-10.99, 10.55, 19.06], [-1.97, 9.41, 33.48], [-3.1, 0.72, 32.51], [-1.41, 0.17, 30.34], [-3.67, 9.95, 30.33], [-1.97, 9.41, 28.17], [-3.1, 0.72, 27.26], [-1.97, 9.41, 25.24], [-3.1, 0.72, 24.34], [-1.41, 0.19, 22.18], [-3.68, 9.95, 22.18], [-2.04, 9.42, 20.04], [-3.1, 0.73, 19.03], [-7.62, 3.98, 33.48], [-8.75, 6.15, 32.51], [-7.05, 5.6, 30.34], [-9.31, 4.52, 30.33], [-7.62, 3.98, 28.17], [-8.75, 6.15, 27.26], [-7.62, 3.98, 25.24], [-8.75, 6.15, 24.34], [-7.05, 5.6, 22.15], [-9.3, 4.52, 22.14], [-7.58, 3.95, 19.98], [-8.77, 6.12, 18.86], [-11.0, 5.06, 33.48], [-0.85, 7.24, 32.51], [-10.44, 6.69, 30.34], [-1.41, 5.61, 30.33], [-11.0, 5.06, 28.17], [-0.84, 7.24, 27.26], [-11.0, 5.07, 25.24], [-0.84, 7.24, 24.34], [-10.44, 6.69, 22.17], [-1.42, 5.61, 22.14], [-10.98, 5.06, 19.99], [-0.85, 7.29, 19.05], [-3.1, 6.15, 33.48], [-4.23, 8.32, 32.51], [-2.54, 7.78, 30.34], [-4.79, 6.69, 30.33], [-3.1, 6.15, 28.17], [-4.23, 8.32, 27.26], [-3.1, 6.15, 25.24], [-4.23, 8.32, 24.34], [-2.55, 7.78, 22.17], [-4.8, 6.7, 22.15], [-3.12, 6.17, 19.96], [-4.26, 8.38, 18.85], [-8.75, 0.72, 33.48], [-9.88, 2.89, 32.51], [-8.18, 2.35, 30.34], [-10.44, 1.26, 30.33], [-8.75, 0.72, 28.17], [-9.87, 2.89, 27.26], [-8.75, 0.72, 25.24], [-9.87, 2.89, 24.34], [-8.16, 2.35, 22.18], [-10.44, 1.26, 22.17], [-8.7, 0.71, 20.08], [-9.87, 2.77, 19.06], [-0.85, 1.8, 33.48], [-1.97, 3.98, 32.51], [-0.28, 3.43, 30.34], [-2.54, 2.35, 30.33], [-0.84, 1.8, 28.17], [-1.97, 3.98, 27.26], [-0.84, 1.81, 25.24], [-1.97, 3.98, 24.34], [-0.28, 3.45, 22.16], [-2.54, 2.36, 22.16], [-0.87, 1.82, 20.02], [-1.86, 4.01, 18.83], [-4.23, 2.89, 33.48], [-5.36, 5.06, 32.51], [-3.66, 4.52, 30.34], [-5.92, 3.43, 30.33], [-4.23, 2.89, 28.17], [-5.36, 5.06, 27.26], [-4.23, 2.89, 25.24], [-5.36, 5.07, 24.34], [-3.66, 4.54, 22.15], [-5.92, 3.44, 22.15], [-4.24, 2.87, 20.01], [-5.37, 5.1, 18.91], [-5.36, 10.49, 33.48], [-6.49, 1.81, 32.51], [-4.79, 1.26, 30.34], [-7.05, 0.18, 30.33], [-5.36, 10.49, 28.17], [-6.49, 1.8, 27.26], [-5.36, 10.5, 25.24], [-6.49, 1.81, 24.34], [-4.79, 1.27, 22.18], [-7.04, 0.18, 22.19], [-5.36, 10.51, 20.03], [-6.43, 1.78, 18.83]], "relaxed_positions_A": [[-1.05, 0.13, 6.84], [-5.67, 4.53, 7.06], [-1.7, 3.26, 7.47], [-3.7, 0.75, 8.18], [-4.64, 3.66, 8.9], [-2.79, 2.5, 9.32], [-0.98, 1.28, 9.75], [-7.56, 4.24, 10.47], [-3.78, 1.76, 11.24], [-5.64, 0.52, 11.65], [-4.7, 4.72, 12.04], [-6.53, 2.25, 12.79], [-7.55, 5.22, 13.62], [-5.66, 3.97, 13.94], [-3.8, 2.73, 14.37], [-1.91, 0.32, 15.18], [-6.56, 3.22, 15.86], [-2.79, 2.16, 16.25], [-4.51, 0.99, 16.98], [-3.83, 4.04, 17.12], [-3.87, 5.56, 6.84], [-8.49, 9.96, 7.06], [-4.52, 8.69, 7.47], [-6.52, 6.18, 8.18], [-7.46, 9.09, 8.9], [-5.61, 7.93, 9.32], [-3.8, 6.71, 9.75], [-10.39, 9.67, 10.47], [-6.6, 7.19, 11.24], [-8.47, 5.95, 11.65], [-7.5, 10.18, 12.1], [-9.34, 7.72, 12.76], [-10.34, 10.64, 13.65], [-8.42, 9.43, 13.98], [-6.57, 8.17, 14.36], [-4.67, 5.71, 14.98], [-9.23, 8.58, 15.84], [-5.43, 7.44, 16.14], [-6.95, 6.08, 16.95], [-6.27, 9.12, 17.21], [-6.69, 0.13, 6.84], [-0.03, 4.53, 7.06], [-7.34, 3.26, 7.47], [-9.35, 0.75, 8.18], [-10.29, 3.66, 8.9], [-8.43, 2.5, 9.32], [-6.62, 1.28, 9.75], [-1.92, 4.24, 10.47], [-9.42, 1.76, 11.24], [0.0, 0.52, 11.65], [-10.34, 4.72, 12.04], [-0.9, 2.24, 12.81], [-1.88, 5.18, 13.59], [-0.01, 3.95, 13.97], [-9.45, 2.74, 14.34], [-7.56, 0.32, 15.15], [-0.91, 3.19, 15.94], [-8.4, 2.13, 16.25], [-10.1, 0.93, 16.9], [-9.3, 4.06, 17.07], [-9.51, 5.56, 6.84], [-2.85, 9.96, 7.06], [-10.16, 8.69, 7.47], [-0.88, 6.18, 8.18], [-1.82, 9.09, 8.9], [-11.25, 7.93, 9.32], [-9.45, 6.71, 9.75], [-4.74, 9.67, 10.47], [-0.96, 7.19, 11.24], [-2.82, 5.95, 11.65], [-1.85, 10.17, 12.11], [-3.69, 7.72, 12.78], [-4.69, 10.63, 13.66], [-2.8, 9.42, 14.04], [-0.93, 8.16, 14.35], [-10.4, 5.73, 14.97], [-3.54, 8.57, 16.0], [-11.06, 7.41, 16.17], [-1.46, 6.12, 16.87], [-0.62, 9.15, 17.15], [-6.47, 7.23, 33.57], [-7.6, 9.4, 32.59], [-5.9, 8.85, 30.43], [-8.16, 7.77, 30.42], [-6.47, 7.23, 28.26], [-7.6, 9.4, 27.35], [-6.47, 7.23, 25.33], [-7.6, 9.4, 24.42], [-5.9, 8.85, 22.25], [-8.16, 7.76, 22.23], [-6.46, 7.23, 20.09], [-7.65, 9.38, 19.21], [-9.85, 8.31, 33.57], [-10.98, 10.49, 32.59], [-9.29, 9.94, 30.43], [-0.26, 8.86, 30.42], [-9.85, 8.31, 28.26], [-10.98, 10.48, 27.35], [-9.85, 8.32, 25.33], [-10.98, 10.49, 24.42], [-9.29, 9.94, 22.25], [-0.27, 8.86, 22.23], [-9.86, 8.29, 20.1], [-10.97, 10.53, 19.08], [-1.95, 9.4, 33.57], [-3.08, 0.71, 32.59], [-1.39, 0.17, 30.43], [-3.64, 9.94, 30.42], [-1.95, 9.4, 28.26], [-3.08, 0.71, 27.35], [-1.95, 9.4, 25.33], [-3.08, 0.71, 24.42], [-1.39, 0.18, 22.24], [-3.66, 9.95, 22.24], [-2.02, 9.41, 20.11], [-3.1, 0.73, 19.09], [-7.6, 3.97, 33.57], [-8.73, 6.14, 32.59], [-7.03, 5.6, 30.43], [-9.29, 4.51, 30.42], [-7.6, 3.97, 28.26], [-8.72, 6.14, 27.35], [-7.6, 3.97, 25.33], [-8.72, 6.14, 24.42], [-7.03, 5.59, 22.23], [-9.28, 4.51, 22.2], [-7.55, 3.93, 20.01], [-8.75, 6.08, 18.91], [-10.98, 5.05, 33.57], [-0.82, 7.23, 32.59], [-10.42, 6.68, 30.43], [-1.39, 5.6, 30.42], [-10.98, 5.05, 28.26], [-0.82, 7.23, 27.35], [-10.98, 5.06, 25.33], [-0.82, 7.23, 24.42], [-10.42, 6.67, 22.23], [-1.4, 5.6, 22.2], [-10.98, 5.06, 20.04], [-0.84, 7.29, 19.08], [-3.08, 6.14, 33.57], [-4.21, 8.31, 32.59], [-2.51, 7.77, 30.43], [-4.77, 6.68, 30.42], [-3.08, 6.14, 28.26], [-4.21, 8.31, 27.35], [-3.08, 6.14, 25.33], [-4.21, 8.32, 24.42], [-2.53, 7.77, 22.24], [-4.78, 6.69, 22.22], [-3.11, 6.18, 20.02], [-4.25, 8.38, 18.87], [-8.73, 0.71, 33.57], [-9.85, 2.88, 32.59], [-8.16, 2.34, 30.43], [-10.42, 1.25, 30.42], [-8.72, 0.71, 28.26], [-9.85, 2.88, 27.35], [-8.72, 0.71, 25.33], [-9.85, 2.89, 24.42], [-8.14, 2.35, 22.24], [-10.42, 1.25, 22.23], [-8.67, 0.7, 20.13], [-9.82, 2.75, 19.11], [-0.82, 1.8, 33.57], [-1.95, 3.97, 32.59], [-0.26, 3.42, 30.43], [-2.52, 2.34, 30.42], [-0.82, 1.8, 28.26], [-1.95, 3.97, 27.35], [-0.82, 1.8, 25.33], [-1.95, 3.97, 24.42], [-0.26, 3.43, 22.22], [-2.51, 2.36, 22.22], [-0.84, 1.81, 20.06], [-1.87, 4.03, 18.86], [-4.21, 2.88, 33.57], [-5.34, 5.05, 32.59], [-3.64, 4.51, 30.43], [-5.9, 3.42, 30.42], [-4.21, 2.88, 28.26], [-5.34, 5.05, 27.35], [-4.21, 2.89, 25.33], [-5.34, 5.06, 24.42], [-3.64, 4.53, 22.22], [-5.9, 3.43, 22.21], [-4.2, 2.87, 20.07], [-5.34, 5.1, 18.96], [-5.34, 10.48, 33.57], [-6.47, 1.8, 32.59], [-4.77, 1.25, 30.43], [-7.03, 0.17, 30.42], [-5.34, 10.48, 28.26], [-6.47, 1.8, 27.35], [-5.34, 10.49, 25.33], [-6.47, 1.8, 24.42], [-4.77, 1.27, 22.25], [-7.01, 0.17, 22.25], [-5.33, 10.52, 20.1], [-6.36, 1.78, 18.84]], "largest_force_eV_per_A": 0.046}, "notes_on_the_results": {"warnings": ["ZrSiS has few states at its Fermi level, which its faces, strain or doping can therefore move, and it's calculated without spin–orbit coupling."]}, "run_times": ["structure search with the learned potential PET-MAD and D3 (200 atoms): 290 s on 16 vCPUs (Intel Xeon).", "r²SCAN+rVV10 relaxation of a slab in our DFT code, 7 runs (80 to 200 atoms): 152 to 1,019 s each on 16 vCPUs (Intel Xeon).", "r²SCAN+rVV10 single point of a slab in our DFT code, 3 runs (200 atoms): 292 to 610 s each on 60 vCPUs (AMD EPYC, Intel Xeon).", "r²SCAN+rVV10 single point of a slab in our DFT code, 4 runs (80 to 120 atoms): 177 to 317 s each on 16 vCPUs (Intel Xeon)."]}